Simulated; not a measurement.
{"formula": "Ti3Rh", "space_group": "Immm", "property": "electric field gradients and quadrupole couplings", "method": {"name": "r²SCAN", "program": "dft", "known_error": "In our tests on 74 crystals, none a known magnet or with a U, 83 quadrupole couplings lay typically 10% from the measured ones, but small ones can be far off, and in four salts with nearly degenerate d orbitals Fe's Mössbauer splittings were mostly 1.6 to 3 times too large."}, "notes": ["The gradients are for atoms at rest. Vzz is the tensor's principal value of largest size. A coupling is the size of eQVzz/h, for the isotope's tabulated quadrupole moment Q (Stone, IAEA, INDC(NDS)-0833, 2021). A site's number counts its element's sites in the structure's order.", "The gradients are those of the magnetic state, whose order, uneven filling of the orbitals or slight distortion can give a site a gradient or an asymmetry that the structure's symmetry forbids. Where it makes a site's atoms differ, the largest is given. An NQR line leaves out the hyperfine field of that order, which would split it."], "caution": "Some of these results are doubtful; see the notes after them.", "values": {"sites": {"Ti1": {"Vzz_1e21_V_per_m2": 1.4, "asymmetry": 0.36, "Vzz_axis": "along a", "isotope": "49Ti", "quadrupole_coupling_size_MHz": 8.34, "highest_NQR_line_MHz": 1.76}, "Ti2": {"Vzz_1e21_V_per_m2": 2.92, "asymmetry": 0.24, "Vzz_axis": "along b", "isotope": "49Ti", "quadrupole_coupling_size_MHz": 17.4, "highest_NQR_line_MHz": 3.71}, "Rh": {"Vzz_1e21_V_per_m2": 6.67, "asymmetry": 0.38}}}, "structure": {"cell": {"a": 3.092, "b": 4.432, "c": 9.111}, "sites": [["Ti", "2a", 0, 0, 0], ["Ti", "4j", 0.5, 0, 0.2624], ["Rh", "2c", 0.5, 0.5, 0]], "relaxed_in": "r²SCAN", "starting_structure": "a guess, made by putting other elements into another crystal's structure, and relaxing or resizing it with learned potentials"}, "ground_state": {"method": "r²SCAN", "program": "dft", "energy_above_hull_meV_per_atom": 24, "magnetic_order": "antiferromagnetic", "kind_of_order_is_decided_in_this_method": false}, "notes_on_the_results": {"notes": ["At Rh, a coarser mesh of k-points may change the gradient by up to a quarter, or by 0.04 × 10²¹ V/m² where it is small.", "The remaining notes are on the crystal's structure and ground state.", "The magnetic order is undecided, since the lowest states are too close to rank with confidence. Only some starts reach its moments, and DFT often gives such a metal moments that the real one lacks, so this one's may not be real.", "In its magnetic order, a distortion strains the crystal by up to 0.2%, which is averaged out in the structure that is given."]}, "run_times": {"this_property": ["r²SCAN single point with electric field gradients, 2 runs (8 atoms, spin-polarised): 54 s (1,470 k-points) and 57 s (3,600 k-points) on 16 vCPUs."]}}